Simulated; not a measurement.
{"formula": "CsLiCl2", "space_group": "C2/c", "property": "orbital make-up of the electronic states", "method": {"name": "r²SCAN+rVV10, with Löwdin's projections of the states", "program": "our DFT code", "known_error": "In our tests on 61 crystals, our DFT code and VASP agreed within 0.05 eV on a centre and 1 point on a share nine times in ten, but another choice of orbitals often changes a share by 10 to 60% of itself, and typically moves a centre by 0.1 eV, or by 0.3 for an early metal's d and 0.7 for a metal's p."}, "notes": ["Our DFT code projects the states on free atoms' orbitals, made orthogonal by Löwdin's method, and our own script averages over energy, so counts and shares are approximate.", "A shell's centre is the mean energy of the middle 80% of its filled states, over all its element's atoms, and its marks are the means around their 10% and 90% points. Its count includes its share of the bonds, so a formally empty shell has one too.", "Energies are from the valence-band top, and states are counted down to −17 eV. A shell may have gaps between its marks, so its centre is a mean and needn't be a level. Weight in a distant band can pull a mark far out, and the centre too.", "The shares of the highest filled and the lowest empty state are means over any states that are degenerate with them. Those within 0.3 eV can differ, since a flatter band nearby can outweigh that state.", "The empty d shell of Cs isn't projected on, so the other atoms' shares take in part of that weight.", "These states are calculated without spin–orbit coupling, which would split Cs 5p.", "The remaining notes are on the crystal's structure and ground state.", "The gap of a halide in r²SCAN+rVV10 is typically 25 to 35% too narrow, by our tests."], "caution": "Some of these results are doubtful; see the notes after them.", "values": {"filled_shells": {"Cs 5p": {"electrons_per_atom": 6.0, "centre_eV": -5.92, "lower_mark_eV": -6.2, "upper_mark_eV": -5.8}, "Cl 3p": {"electrons_per_atom": 5.8, "centre_eV": -0.72, "lower_mark_eV": -1.5, "upper_mark_eV": -0.1}}, "shares_within_0.3_eV_of_the_valence_band_top_percent": {"Cl 3p": 98, "the rest": 2}, "shares_within_0.3_eV_of_the_conduction_band_bottom_percent": {"Cl 3p": 2, "the rest": 98}, "shares_of_the_highest_filled_state_percent": {"Cl 3p": 98, "the rest": 2}, "shares_of_the_lowest_empty_state_percent": {"the rest": 100}}, "structure": {"cell": {"a": 7.164, "b": 13.422, "c": 9.691, "beta": 97.26}, "sites": [["Cs", "8f", 0.2216, 0.0983, 0.4364], ["Li", "8f", 0.2409, 0.1974, 0.8665], ["Cl", "4e", 0, 0.3168, 0.25], ["Cl", "4e", 0, 0.8969, 0.25], ["Cl", "8f", 0.2004, 0.3677, 0.9081]], "relaxed_in": "r²SCAN+rVV10", "starting_structure": "a calculated one from the Materials Project"}, "ground_state": {"method": "r²SCAN+rVV10", "program": "our DFT code", "energy_above_hull_meV_per_atom": 2, "magnetic_order": "none"}, "notes_on_the_results": {"notes": ["The highest energy at which Cs 5p holds most of the states is −5.70 eV, and the next band begins 3.90 eV above that.", "The rest of the states lies in shells that aren't named, such as most elements' outer s, or in no orbital, as between the atoms. At the conduction-band bottom it is so large that the named shells are a poor description. Most metals' empty p shells aren't projected on, so their neighbours' counts and shares take in part of that weight."]}, "run_times": {"this_property": ["Our DFT code, r²SCAN+rVV10 single point with density of states (16 atoms, 48 k-points, 486-point k-mesh for the density of states): 33 s on 16 vCPUs (AMD EPYC)."]}}